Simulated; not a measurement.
{"formula": "SrZr4N6", "space_group": "Cmcm", "property": "lattice thermal conductivity", "of": {"temperature_K": 300}, "method": {"name": "the phonons' Boltzmann equation with three-phonon, four-phonon and isotope scattering, and wave-like tunnelling between branches, on forces from r²SCAN", "program": "The DFT code, phono3py 4.13 and FourPhonon 1.3, with our own scripts for the force constants", "known_error": "Our test against measurement left out runs that failed such a check."}, "notes": ["The crystal is taken as perfectly ordered, and any mixing of its elements on one kind of site, as in a solid solution, would usually lower the conductivity, and greatly if their masses differ widely.", "An element's sites are numbered in the order in which the structure lists them.", "Wavevectors q are in the reciprocal axes of the conventional cell."], "caution": "Some of these results are doubtful; see the notes after them.", "structure": {"cell": {"a": 3.245, "b": 10.804, "c": 16.854}, "sites": [["Sr", "4c", 0, 0.1529, 0.25], ["Zr", "8f", 0, 0.1016, 0.6388], ["Zr", "8f", 0, 0.3683, 0.5473], ["N", "4a", 0, 0, 0], ["N", "4c", 0, 0.8281, 0.25], ["N", "8f", 0, 0.2645, 0.0793], ["N", "8f", 0, 0.4739, 0.6499]], "relaxed_in": "r²SCAN", "starting_structure": "a calculated one from the Alexandria database"}, "values": {"conductivity_W_per_m_K": null}, "ground_state": {"method": "r²SCAN", "program": "dft", "energy_above_hull_meV_per_atom": 0, "magnetic_order": "none"}, "notes_on_the_results": {"notes": ["The conductivity isn't settled, since the mesh of phonons is too coarse for it.", "The solution itself came to 11.4 W/(m K), as a mean over directions. That and the figures below may be far off, and count as no values. The force constants were fitted to the forces in 64 randomly displaced supercells, with Born charges found by perturbation theory with r²SCAN.", "By direction, the solution came to 17.7 W/(m K) along a, 9.29 along b and 7.12 along c.", "The heat capacity is 2.40 MJ/(m³ K). In displacements as large as classical thermal motion's, the cubic forces are 13% of the harmonic ones. The strongest bonds set that figure, which says little of a loosely held atom. Over all the modes, most of which carry little heat, the phonons' widths are on average 1.5% of their frequencies. Four-phonon collisions make 7% of the scattering of those that carry the heat.", "Half of the heat is carried by phonons below 91 cm⁻¹, and nine tenths below 212, in a spectrum that reaches 831. Half is carried by free paths of over 40 nm, in modes that hold 1.3% of the heat capacity. Half is carried by phonons that are faster than 3.5 km/s, and half by those that live longer than 11 ps. These medians follow whichever modes still carry the heat, so more scattering can raise them. Those figures are of the mean over directions. In the worst one, half of the heat is carried by modes that hold 0.17% of the heat capacity, and the carriers' velocities have a median component that way of 3.5 km/s, and their lifetimes a median of 25 ps. In the best, those are 2.3%, 2.7 km/s and 6.0 ps.", "By frequency, in steps of 50 cm⁻¹ from zero, the shares of the heat are 18, 38, 18, 15, 4, 2 and 1%, with 4% above 350. By branch, counted from the lowest at each wavevector, the first 6 carry 11, 15, 12, 6, 10 and 7%, and the other 60 together 39%.", "These are the 8 modes with the largest shares of the heat on this mesh of 234 wavevectors, each with its number of equivalent wavevectors, its frequency, speed and lifetime, and their joint share: branch 5 at q = (1/13, 0, 1/3), ×4, 74 cm⁻¹, 7.1 km/s, 25 ps, 4.1%; branch 3 at q = (0, 0, 1/3), ×2, 43 cm⁻¹, 6.2 km/s, 58 ps, 3.6%; branch 5 at q = (0, 1/3, 0), ×2, 77 cm⁻¹, 6.9 km/s, 26 ps, 3.3%; branch 6 at q = (0, 1/3, 1/3), ×4, 91 cm⁻¹, 6.7 km/s, 16 ps, 3.0%; branch 2 at q = (0, 0, 1/3), ×2, 28 cm⁻¹, 4.3 km/s, 82 ps, 2.4%; branch 2 at q = (1/13, 0, 0), ×2, 31 cm⁻¹, 3.9 km/s, 75 ps, 2.3%; branch 3 at q = (1/13, 0, 0), ×2, 63 cm⁻¹, 7.4 km/s, 19 ps, 2.1%; branch 1 at q = (0, 0, 1/3), ×2, 24 cm⁻¹, 3.5 km/s, 100 ps, 2.0%. The modes nearest Γ also stand for the longer waves that the mesh misses, so their shares, and those of the lowest frequencies, depend on the mesh.", "It would be 8% higher without four-phonon scattering, 2% higher with one isotope of each element, and 3% lower by relaxation times, which treat every collision as resisting the flow. Tunnelling between modes gives 4% of it, or 0.48 W/(m K), which is left out of the shares of the heat above. Our own correction for the longest sound waves, which phono3py's mesh samples poorly, gives 13% of the conductivity. In grains of 100 nm, whose walls scatter every phonon, it is 7.55 W/(m K), or 66% as much. That includes 0.49 W/(m K) of tunnelling, which was calculated again with the walls' scattering added to the modes' widths. Of the heat in those grains, tunnelling aside, half is carried below 123 cm⁻¹ and nine tenths below 267, and the lowest three branches carry 27%. With tunnelling, the conductivity within such a grain is 13.0 W/(m K) along a, 5.98 along b and 3.66 along c. Tunnelling isn't calculated again for the mean values without four-phonon scattering and with one isotope of each element, but is held at 0.48 W/(m K).", "By the fitted force constants, the lowest optical mode at Γ is 55 cm⁻¹, moving the atoms mostly along a, with 90% of its kinetic energy on Zr (62% on Zr2 and 28% on Zr1) and 10% on N; and the lowest mode of the waves that double the cell, at q = (0, 0, 1/2), is 35 cm⁻¹, moving the atoms mostly along a, with 74% of its kinetic energy on Zr (41% on Zr2 and 33% on Zr1), 14% on N and 13% on Sr. Under 40 cm⁻¹ the fit can be off by tens of cm⁻¹, and can hide a weak instability. A mode can be low because its atoms are heavy, so these shares needn't show which atom is held most loosely.", "A separate calculation of its harmonic spectrum, by frozen waves, found no imaginary mode at its own wavevectors.", "The remaining notes are on the crystal's structure and ground state.", "At its size, the gap in r²SCAN is typically 20 to 40% too narrow, by our tests, and can be under half the real one."]}, "run_times": {"this_property": ["Drawing of randomly displaced supercells: 2 s on 4 vCPUs (Intel Xeon).", "r²SCAN single point, 68 runs: from 9 s (66 atoms, 6 k-points) to 66 s (110 atoms, 16 k-points) on 16 vCPUs (AMD EPYC), summing to 21 min.", "r²SCAN DFPT permittivity and Born charges with their ground state (22 atoms, 80 k-points, further k-points of its own for the field's response): 1.7 min on 16 vCPUs (AMD EPYC).", "phono3py and FourPhonon, phonon Boltzmann transport with three-phonon scattering and randomly sampled four-phonon processes, after a fit of force constants to given forces (22 atoms, 234 three-phonon q-points): 5.1 min on 16 vCPUs (AMD EPYC).", "Together these used 7.5 vCPU-hours."]}}